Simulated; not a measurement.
{"formula": "Li3CuH4", "space_group": "Pmn2_1", "property": "relaxed structure and formation energy", "method": {"name": "r²SCAN", "program": "dft", "known_error": "On compounds other than oxides and halides in our tests, it missed measured formation enthalpies by 0.06 eV per atom and volumes by 1.6% on average. Its competing phases and elements may have used any of our builds. Put on one zero, their energies agreed within 0.13 meV per atom in nine of ten, but about one magnetic run in fifty ended in another state."}, "notes": ["A learned potential took the relaxation's first steps, and DFT finished it. No distortion of lower symmetry was looked for, except any that an order of spins or orbitals brings, so the crystal may be unstable against one.", "The hull is built from a list of measured and predicted phases of these elements, in the same method. Most of those were relaxed by a learned potential and then loosely by DFT, which in a few left the potential's cell as it was.", "In our tests the cohesive energies of 22 transition metals missed by 0.4 eV per atom on average, and a compound carries its elements' errors in proportion.", "The formation energy leaves out zero-point energy, which matters with so much hydrogen.", "A label such as Li1 counts that element's sites, in the structure's order.", "The formation energy is relative to bcc Li, fcc Cu and H₂ molecules.", "Our list of phases has no other structure of this formula, so none was compared.", "The gap in r²SCAN is typically 20 to 30% too narrow, by our tests."], "structure": {"cell": {"a": 5.96, "b": 5.168, "c": 4.689}, "sites": [["Li", "2a", 0, 0.1323, 0], ["Li", "4b", 0.2472, 0.3246, 0.4985], ["Cu", "2a", 0, 0.8155, 0.4957], ["H", "2a", 0, 0.1203, 0.5896], ["H", "2a", 0, 0.8079, 0.15], ["H", "4b", 0.2318, 0.6768, 0.5951]], "relaxed_in": "r²SCAN", "before_relaxation": {"source": "a calculated one from the Alexandria database", "space_group": "Pmn2_1", "cell": {"a": 5.979, "b": 5.176, "c": 4.705}, "sites": [["Li", "2a", 0, 0.1355, 0], ["Li", "4b", 0.2471, 0.3249, 0.4981], ["Cu", "2a", 0, 0.8153, 0.4965], ["H", "2a", 0, 0.1232, 0.5914], ["H", "2a", 0, 0.8094, 0.1481], ["H", "4b", 0.2341, 0.6754, 0.5961]]}}, "values": {"formation_energy_eV_per_atom": -0.349, "energy_above_hull_meV_per_atom": 3, "cohesive_energy_eV_per_atom": 2.59, "band_gap_eV": 2.48, "gap_is_direct": false, "least_direct_gap_eV": 2.6, "density_g_per_cm3": 2.03, "volume_Å3_per_atom": 9.03, "magnetic_order": "none", "dimensions_of_bonding": 3, "is_polar": true, "nearest_neighbours_Å": {"Cu–H": 1.62, "Li–H": 1.8}, "neighbours": {"Li1": "4 H (1 at 1.82 and 3 at 1.93 Å) [LiH₄ tetrahedron, angles 104 to 112°]", "Li2": "4 H at 1.80 to 1.90 Å [LiH₄ tetrahedron, angles 104 to 117°]", "Cu": "4 H (3 at 1.62 and 1 at 1.64 Å) [CuH₄ tetrahedron, angles 106 to 116°]", "H1": "1 Cu at 1.64 Å and 3 Li (2 at 1.86 and 1 at 1.93 Å)", "H2": "1 Cu at 1.62 Å and 3 Li (2 at 1.80 and 1 at 1.82 Å)", "H3": "1 Cu at 1.62 Å and 3 Li (1 at 1.88, 1 at 1.90 and 1 at 1.93 Å)"}, "shortest_distances_of_other_pairs_Å": {"Li–Li": 2.8, "Li–Cu": 2.84}, "lowest_mixture_of_other_formulas": [{"formula": "LiH", "space_group": "Fm-3m", "share_of_atoms": 0.75, "formation_energy_eV_per_atom": -0.468, "structure_is_from": "the Materials Project"}, {"formula": "Cu", "share_of_atoms": 0.125}, {"formula": "H2", "share_of_atoms": 0.125}], "energy_above_that_mixture_meV_per_atom": 3}, "notes_on_the_results": {"notes": ["Through its 4 H, each Li shares corners with 8 Li (Li–H–Li 100 to 114°) and 4 Cu. Through its 4 H, Cu shares corners with 12 Li.", "The relaxed crystal is itself among the listed phases, one from Alexandria.", "No moments survive from a start with parallel spins.", "The band gap is indirect, from Γ to a point near k = (0.3, 0, 0). The least direct gap lies at a point near k = (0.23, 0, 0). Here k is in the reciprocal axes of the conventional cell."]}, "run_times": {"relaxation_and_ground_state": ["The learned potential PET-MAD, first guess at the structure, which DFT may not use (16 atoms): 18 s on 4 vCPUs (AMD EPYC).", "r²SCAN single point, 2 runs (16 atoms): 20 s (72 k-points, spin-polarised) and 27 s (280 k-points) on 4 vCPUs (Intel Xeon).", "r²SCAN relaxation (16 atoms, 72 k-points, 6 steps): 22 s on 4 vCPUs (Intel Xeon).", "r²SCAN single point with band energies (16 atoms, 72 k-points, bands at 95 k-points): 4 s on 16 vCPUs (AMD EPYC).", "r²SCAN single point with band energies, 2 runs (16 atoms, 72 k-points): 7 s (bands at 13 k-points) and 15 s (bands at 18 k-points) on 4 vCPUs (Intel Xeon).", "Together these used 8.3 vCPU-minutes."]}}